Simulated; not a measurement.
{"formula": "IrPtZn2", "space_group": "P4/mmm", "property": "relaxed structure and formation energy", "method": {"name": "r²SCAN", "program": "our DFT code", "known_error": "On alloys and other crystals with few anions or none in our tests, it missed measured formation enthalpies by 0.05 eV per atom and volumes by 1.5% on average. Its competing phases and elements may have used any of our builds. Put on one zero, their energies agreed within 0.13 meV per atom in nine of ten, but about one magnetic run in fifty ended in another state."}, "notes": ["A learned potential took the relaxation's first steps, and DFT finished it. No distortion of lower symmetry was looked for, except any that an order of spins or orbitals brings, so the crystal may be unstable against one.", "The values with spin–orbit coupling rest on a further run, with no atom moved. All the others leave it out. In our tests on six compounds, our DFT code and VASP differed by 0.01 eV per atom on average in the coupling's effect on the formation energy.", "The hull is built from a list of measured and predicted phases of these elements, in the same method. Most of those were relaxed by a learned potential and then loosely by DFT, which in a few left the potential's cell as it was.", "In our tests the cohesive energies of 22 transition metals missed by 0.4 eV per atom on average, and a compound carries its elements' errors in proportion.", "The states at the Fermi level are averaged over about 0.1 eV.", "The formation energy is relative to fcc Ir, fcc Pt and hcp Zn."], "caution": "Some of these results are doubtful; see the notes after them.", "structure": {"cell": {"a": 3.034, "c": 5.988}, "sites": [["Ir", "1a", 0, 0, 0], ["Pt", "1b", 0, 0, 0.5], ["Zn", "2h", 0.5, 0.5, 0.2435]], "relaxed_in": "r²SCAN", "before_relaxation": {"source": "a calculated one from the Alexandria database", "space_group": "P4/mmm", "cell": {"a": 3.07, "c": 6.053}, "sites": [["Ir", "1a", 0, 0, 0], ["Pt", "1b", 0, 0, 0.5], ["Zn", "2h", 0.5, 0.5, 0.243]]}}, "values": {"formation_energy_eV_per_atom": -0.415, "energy_above_hull_meV_per_atom": 21, "cohesive_energy_eV_per_atom": 4.35, "band_gap_eV": 0.0, "states_at_fermi_level_per_eV_per_atom": 0.28, "unenhanced_sommerfeld_coefficient_mJ_per_K2_per_mol_of_atoms": 0.66, "density_g_per_cm3": 15.61, "volume_Å3_per_atom": 13.78, "magnetic_order": "none", "formation_energy_with_spin_orbit_eV_per_atom": -0.387, "band_gap_with_spin_orbit_eV": 0.0, "states_at_fermi_level_with_spin_orbit_per_eV_per_atom": 0.33, "dimensions_of_bonding": 3, "is_polar": false, "nearest_neighbours_Å": {"Ir–Zn": 2.59, "Pt–Zn": 2.64}, "neighbours": {"Ir": "8 Zn at 2.59 Å, 2 Pt at 2.99 Å and 4 Ir at 3.03 Å", "Pt": "8 Zn at 2.64 Å, 2 Ir at 2.99 Å and 4 Pt at 3.03 Å", "Zn": "4 Ir at 2.59 Å, 4 Pt at 2.64 Å and 6 Zn (1 at 2.92, 4 at 3.03 and 1 at 3.07 Å)"}, "lowest_mixture_of_other_formulas": [{"formula": "IrZn", "space_group": "C2/m", "share_of_atoms": 0.5, "formation_energy_eV_per_atom": -0.24, "structure_is_from": "OQMD"}, {"formula": "PtZn", "space_group": "P4/mmm", "share_of_atoms": 0.5, "formation_energy_eV_per_atom": -0.632, "structure_is_from": "the Materials Project"}], "energy_above_that_mixture_meV_per_atom": 21}, "notes_on_the_results": {"notes": ["Another structure of this formula, one built by analogy with a form of RhPtZn₂, in space group Fm-3m, lies 3 meV per atom above the crystal, which counts as a tie, and has nearly the same volume.", "No lower state came from starting with parallel spins."]}, "run_times": {"relaxation_and_ground_state": ["The learned potential PET-MAD, first guess at the structure, which DFT may not use (4 atoms): 14 s on 4 vCPUs (AMD EPYC).", "Our DFT code, r²SCAN single point, 4 runs (4 atoms): from 6 s to 10 s (both of those: 512 k-points, spin-polarised, light settings) on 4 vCPUs (Intel Xeon), summing to 30 s.", "Our DFT code, r²SCAN relaxation (4 atoms, 648 k-points, 5 steps): 11 s on 4 vCPUs (Intel Xeon).", "Our DFT code, r²SCAN relaxation (4 atoms, 3,872 k-points, 6 steps): 11 s on 16 vCPUs (Intel Xeon).", "Our DFT code, r²SCAN single point with band energies (4 atoms, 810 k-points, bands at 337 k-points): 10 s on 4 vCPUs (Intel Xeon).", "Our DFT code, r²SCAN single point with density of states (4 atoms, 2,744 k-points): 19 s on 4 vCPUs (Intel Xeon).", "Our DFT code, r²SCAN+SOC single point with density of states (4 atoms, 2,744 k-points): 16 s on 16 vCPUs (Intel Xeon).", "Together these used 13 vCPU-minutes."]}}